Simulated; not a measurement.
{"formula": "NpO2(NO3)2·3H2O", "space_group": "P-1", "property": "orbital make-up of the electronic states", "method": {"name": "r²SCAN+rVV10, with Löwdin's projections of the states", "program": "our DFT code", "known_error": "In our tests on 61 crystals, our DFT code and VASP agreed within 0.05 eV on a centre and 1 point on a share nine times in ten, but another choice of orbitals often changes a share by 10 to 60% of itself, and typically moves a centre by 0.1 eV, or by 0.3 for an early metal's d and 0.7 for a metal's p."}, "notes": ["Our DFT code projects the states on free atoms' orbitals, made orthogonal by Löwdin's method, and our own script averages over energy, so counts and shares are approximate.", "A shell's centre is the mean energy of the middle 80% of its filled states, over all its element's atoms, and its marks are the means around their 10% and 90% points. Its count includes its share of the bonds, so a formally empty shell has one too.", "What a shell has below the lowest energy that is counted, as in the 2s bands of N, O and F, is left out, so its count can be short.", "Energies are from the valence-band top, and states are counted down to −12 eV. A shell may have gaps between its marks, so its centre is a mean and needn't be a level. Weight in a distant band can pull a mark far out, and the centre too.", "In reality the 5f states of Np are much changed by spin–orbit coupling and by correlation, which are left out, so their figures are only a rough guide.", "The shares of the highest filled and the lowest empty state are means over any states that are degenerate with them. Those within 0.3 eV can differ, since a flatter band nearby can outweigh that state.", "Most metals' empty p shells aren't projected on, so their neighbours' counts and shares take in part of that weight.", "The d shell of Np is wide enough to take in part of the neighbours' states, so its weight in the filled states can be too high.", "The remaining notes are on the crystal's structure and ground state.", "A partly filled 5f shell has several states in r²SCAN, and a calculation can end in one that is up to 0.1 eV per atom above the lowest, with another gap and another ranking of the magnetic orders.", "The ground state's moments on neptunium are the spins alone, without the orbital moments that spin–orbit coupling brings. The real moments on neptunium, and their order, may be quite different, or they may vanish.", "r²SCAN puts the filled 5f levels of neptunium too high and the empty ones too low, so the real gap may be much wider than r²SCAN's, as it was by 1.5 to 2 eV in our tests of three dioxides.", "With spin–orbit coupling a gap in r²SCAN+rVV10 is usually too narrow, so it needn't be nearer the real one than the gap without.", "r²SCAN+rVV10 can choose the wrong magnetic order, or give one to a crystal that really has none."], "caution": "The crystal's structure or ground state is in some doubt; see the notes after the results.", "values": {"filled_shells": {"Np 6d": {"electrons_per_atom": 1.6, "centre_eV": -4.33, "lower_mark_eV": -8.1, "upper_mark_eV": -2.7}, "Np 5f": {"electrons_per_atom": 3.7, "centre_eV": -2.04, "lower_mark_eV": -3.8, "upper_mark_eV": -0.1}, "N 2p": {"electrons_per_atom": 1.8, "centre_eV": -8.5, "lower_mark_eV": -9.2, "upper_mark_eV": -7.7}, "H 1s": {"electrons_per_atom": 0.4, "centre_eV": -7.2, "lower_mark_eV": -8.6, "upper_mark_eV": -4.6}, "O 2p": {"electrons_per_atom": 4.5, "centre_eV": -3.84, "lower_mark_eV": -8.4, "upper_mark_eV": -1.7}}, "shares_within_0.3_eV_of_the_valence_band_top_percent": {"Np 5f": 96, "O 2p": 3}, "shares_within_0.3_eV_of_the_conduction_band_bottom_percent": {"Np 5f": 96, "O 2p": 3}, "shares_of_the_highest_filled_state_percent": {"Np 5f": 95, "O 2p": 4}, "shares_of_the_lowest_empty_state_percent": {"Np 5f": 96, "O 2p": 3}, "other_spins_edge_below_the_valence_band_top_eV": 1.02, "other_spins_edge_above_the_conduction_band_bottom_eV": 0.48, "top_and_bottom_have_opposite_spins": false}, "structure": {"cell": {"a": 6.855, "b": 6.982, "c": 9.605, "alpha": 83.02, "beta": 83.41, "gamma": 65.01}, "sites": [["Np", "1a", 0, 0, 0], ["Np", "1g", 0, 0.5, 0.5], ["N", "2i", 0.2598, 0.2262, 0.0483], ["N", "2i", 0.3307, 0.1139, 0.3907], ["H", "2i", 0.2023, 0.8188, 0.4483], ["H", "2i", 0.2903, 0.7413, 0.7698], ["H", "2i", 0.3013, 0.9619, 0.7397], ["H", "2i", 0.3473, 0.3938, 0.7732], ["H", "2i", 0.3693, 0.6169, 0.3743], ["H", "2i", 0.4734, 0.5862, 0.154], ["O", "2i", 0.097, 0.407, 0.6678], ["O", "2i", 0.1126, 0.2113, 0.1368], ["O", "2i", 0.1526, 0.116, 0.4465], ["O", "2i", 0.1851, 0.7691, 0.085], ["O", "2i", 0.2043, 0.8954, 0.7759], ["O", "2i", 0.2486, 0.6668, 0.4472], ["O", "2i", 0.2819, 0.14, 0.9344], ["O", "2i", 0.3552, 0.2831, 0.3912], ["O", "2i", 0.3706, 0.3138, 0.0705], ["O", "2i", 0.4373, 0.471, 0.7666], ["O", "2i", 0.471, 0.957, 0.3405]], "relaxed_in": "r²SCAN+rVV10", "starting_structure": "a calculated one from the Open Quantum Materials Database"}, "ground_state": {"method": "r²SCAN+rVV10", "program": "our DFT code", "energy_above_hull_meV_per_atom": 0, "magnetic_order": "ferromagnetic", "kind_of_order_is_decided_in_this_method": false}, "notes_on_the_results": {"notes": ["The remaining notes are on the crystal's structure and ground state.", "The magnetic order is undecided, since the lowest states are too close to rank with confidence."]}, "run_times": {"this_property": ["Our DFT code, r²SCAN+rVV10 single point with density of states (40 atoms, 75 k-points, 486-point k-mesh for the density of states, spin-polarised): 7.2 min on 16 vCPUs (Intel Xeon)."]}}